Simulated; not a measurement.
{"formula": "CsCeSiS4", "space_group": "Pnma", "property": "a calculation that gave no result", "of": {"calculation": "the dielectric response"}, "method": {"name": "the dielectric response, for the crystal as relaxed in r²SCAN+rVV10", "program": "dft"}, "notes": ["Perturbation theory here doesn't take r²SCAN+rVV10 with spin. So this calculation moves atoms for the vibrations and the Born charges, and takes the electronic permittivity from HSE06, or failing that from PBEsol. It also repeats the whole in PBEsol, for comparison.", "The remaining notes are on the crystal's structure and ground state.", "r²SCAN leaves the 4f electron of trivalent Ce at the Fermi level, which can make an insulator a metal. A partly filled 4f shell has several states in r²SCAN, and a calculation can end in one that is up to 0.1 eV per atom above the lowest.", "r²SCAN+rVV10 can choose the wrong magnetic order, or give one to a crystal that really has none."], "caution": "The crystal's structure or ground state is in some doubt; see the notes after the results.", "structure": {"cell": {"a": 17.785, "b": 6.665, "c": 6.46}, "sites": [["Cs", "4c", 0.217, 0.25, 0.0082], ["Ce", "4c", 0.4769, 0.25, 0.2118], ["Si", "4c", 0.4124, 0.25, 0.7152], ["S", "4c", 0.0283, 0.25, 0.8676], ["S", "4c", 0.3421, 0.25, 0.4539], ["S", "8d", 0.1056, 0.4988, 0.4114]], "relaxed_in": "r²SCAN+rVV10", "starting_structure": "a calculated one from the Materials Project"}, "ground_state": {"method": "r²SCAN+rVV10", "program": "dft", "energy_above_hull_meV_per_atom": 0, "magnetic_order": "ferromagnetic", "kind_of_order_is_decided_in_this_method": false}, "notes_on_the_results": {"notes": ["The electrons, or their response, did not reach self-consistency.", "The remaining notes are on the crystal's structure and ground state.", "The magnetic order is undecided, since the lowest states are too close to rank with confidence.", "Beside the open 4f shell of trivalent Ce, the gap in r²SCAN+rVV10 usually opens at the 4f levels, and one of this size was typically a third of HSE06's in our tests."]}, "run_times": {"this_calculation": ["r²SCAN+rVV10 finite-difference Γ-point phonons with their ground state, with its SCF unconverged, 2 runs (28 atoms, 32 k-points, spin-polarised): 40 to 52 min each on 16 vCPUs (Intel Xeon)."]}}